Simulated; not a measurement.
{"formula": "Cs2BaThS4", "space_group": "P2/m", "property": "orbital make-up of the electronic states", "method": {"name": "r²SCAN+rVV10, with Löwdin's projections of the states", "program": "our DFT code", "known_error": "In our tests on 61 crystals, our DFT code and VASP agreed within 0.05 eV on a centre and 1 point on a share nine times in ten, but another choice of orbitals often changes a share by 10 to 60% of itself, and typically moves a centre by 0.1 eV, or by 0.3 for an early metal's d and 0.7 for a metal's p."}, "notes": ["Our DFT code projects the states on free atoms' orbitals, made orthogonal by Löwdin's method, and our own script averages over energy, so counts and shares are approximate.", "A shell's centre is the mean energy of the middle 80% of its filled states, over all its element's atoms, and its marks are the means around their 10% and 90% points. Its count includes its share of the bonds, so a formally empty shell has one too.", "Energies are from the valence-band top, and states are counted down to −12 eV, or −17 for Cs 5p, Ba 5p, Th 6d and S 3p. A shell may have gaps between its marks, so its centre is a mean and needn't be a level. Weight in a distant band can pull a mark far out, and the centre too.", "The shares of the highest filled and the lowest empty state are means over any states that are degenerate with them. Those within 0.3 eV can differ, since a flatter band nearby can outweigh that state.", "In reality the 5f states of Th are much changed by spin–orbit coupling and by correlation, which are left out, so their figures are only a rough guide.", "The rest of the states lies in shells that aren't named, such as most elements' outer s, or in no orbital, as between the atoms. Most metals' empty p shells aren't projected on, so their neighbours' counts and shares take in part of that weight.", "The empty d shell of Ba is projected on for the shares, and not for the counts.", "The empty d shell of Cs isn't projected on, so the other atoms' shares take in part of that weight.", "The d shells of Ba and Th are wide enough to take in part of the neighbours' states, so their weight in the filled states can be too high.", "The f shell of Th is empty in the free atom, so its count is mixed in from other states, and its weight in the filled states depends much on the projection.", "r²SCAN puts the empty f levels of Th too low, so their share of the lowest empty states can be too high.", "These states are calculated without spin–orbit coupling, which would split Ba 5p, Cs 5p, Th 5f and Th 6d.", "The remaining notes are on the crystal's structure and ground state.", "The gap in r²SCAN+rVV10 is typically 20 to 30% too narrow, by our tests."], "structure": {"cell": {"a": 7.734, "b": 4.359, "c": 8.4, "beta": 107.38}, "sites": [["Cs", "1a", 0, 0, 0], ["Cs", "1e", 0.5, 0.5, 0], ["Ba", "1f", 0, 0.5, 0.5], ["Th", "1g", 0.5, 0, 0.5], ["S", "2m", 0.2674, 0, 0.6932], ["S", "2n", 0.296, 0.5, 0.3117]], "relaxed_in": "r²SCAN+rVV10", "starting_structure": "a calculated one from the Alexandria database"}, "values": {"filled_shells": {"Cs 5p": {"electrons_per_atom": 6.0, "centre_eV": -7.86, "lower_mark_eV": -8.5, "upper_mark_eV": -7.2}, "Ba 5p": {"electrons_per_atom": 6.0, "centre_eV": -11.44, "lower_mark_eV": -12.1, "upper_mark_eV": -10.1}, "Th 6d": {"electrons_per_atom": 2.2, "centre_eV": null, "lower_mark_eV": null, "upper_mark_eV": -1.0}, "Th 5f": {"electrons_per_atom": 0.6, "centre_eV": -0.79, "lower_mark_eV": -4.0, "upper_mark_eV": -0.3}, "S 3p": {"electrons_per_atom": 5.1, "centre_eV": -1.11, "lower_mark_eV": -2.2, "upper_mark_eV": -0.3}}, "shares_within_0.3_eV_of_the_valence_band_top_percent": {"S 3p": 90, "Th 5f": 2, "Th 6d": 1, "Ba 5d": 1, "the rest": 5}, "shares_within_0.3_eV_of_the_conduction_band_bottom_percent": {"Th 6d": 49, "Ba 5d": 12, "S 3p": 5, "Th 5f": 3, "the rest": 31}, "shares_of_the_highest_filled_state_percent": {"S 3p": 96, "the rest": 4}, "shares_of_the_lowest_empty_state_percent": {"Th 6d": 48, "Ba 5d": 16, "S 3p": 4, "the rest": 33}}, "ground_state": {"method": "r²SCAN+rVV10", "program": "our DFT code", "energy_above_hull_meV_per_atom": 0, "magnetic_order": "none"}, "notes_on_the_results": {"notes": ["Part of Th 6d lies far down, among the s bands, which pull its lower mark down to −11.1 eV, and can pull its centre too, which comes out at −2.96 eV, so neither is given as a value.", "The highest energy at which Cs 5p holds most of the states is −7.11 eV, and the next band begins 4.40 eV above that. The highest energy at which Ba 5p holds most of the states is −11.31 eV, with no empty range between that and the next filled states."]}, "run_times": {"this_property": ["Our DFT code, r²SCAN+rVV10 single point with density of states, 2 runs (8 atoms, 72 k-points, 728-point k-mesh for the density of states): 15 to 42 s each on 16 vCPUs.", "Of these, the runs added for the analysis of the shells (methods run: r²SCAN+rVV10) used 4.0 vCPU-minutes.", "Of these, the runs added for the analysis of the band edges (methods run: r²SCAN+rVV10) used 11 vCPU-minutes.", "A calculation may also rest on runs that weren't added for it."]}}